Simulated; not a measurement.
{"formula": "Cr3C2", "space_group": "Pnma", "property": "the elastic constants, and the bulk, shear and Young's moduli", "method": {"name": "small strains, starting from the crystal as relaxed in RPBE", "program": "our DFT code", "run_in": "RPBE", "as_run": ["Our DFT code strained the relaxed crystal, in RPBE."], "in_general": "The cell is strained slightly along each independent direction, its atoms are relaxed, and the elastic constants are read from the stresses, in the ground state's own method and magnetic order. The moduli are Hill's means for a dense polycrystal at 0 K. They say how a perfect crystal gives at first, and nothing of when it yields or breaks. Our DFT code, VASP or ABINIT gives the forces and stresses, and our own scripts fit the constants to them. Outside our DFT code they also relax the atoms, and they correct VASP's stress for its cutoff."}, "notes": ["Our DFT code strained the relaxed crystal, in RPBE."], "values": {"bulk_modulus_in_GPa": 305, "shear_modulus_in_GPa": 164, "Young's_modulus_in_GPa": 417}, "structure": {"cell": {"a": 5.512, "b": 2.803, "c": 11.53}, "sites": [["Cr", "4c", 0.017, 0.25, 0.0966], ["Cr", "4c", 0.186, 0.25, 0.7263], ["Cr", "4c", 0.3674, 0.25, 0.9315], ["C", "4c", 0.0995, 0.25, 0.2972], ["C", "4c", 0.2375, 0.25, 0.5485]], "relaxed_in": "RPBE", "starting_structure": "a measured one from the Crystallography Open Database"}, "notes_on_the_results": {"notes": ["Elastic constants in GPa (atoms relaxed under strains of about 2%, x along a and y in the plane of a and b): C₁₁ = 463, C₁₂ = 207, C₁₃ = 218, C₂₂ = 538, C₂₃ = 212, C₃₃ = 469, C₄₄ = 226, C₅₅ = 119, C₆₆ = 230.", "A polycrystal, by Hill's mean: bulk modulus 305 GPa, shear modulus 164 GPa, Young's modulus 417 GPa, Poisson's ratio 0.27."]}, "run_times": {"this_calculation": ["Our DFT code, RPBE relaxation in a fixed cell for the elastic constants, 6 runs (20 atoms, 1,728 k-points): from 2.9 min (6 steps) to 8.3 min (7 steps) on 16 vCPUs, summing to 27 min."]}}